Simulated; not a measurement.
{"formula": "PbHfO3", "space_group": "Pbam", "property": "the electronic and static permittivities, Born charges and optical vibrations at Γ", "method": {"name": "the dielectric response, starting from the crystal as relaxed in HSEsol", "program": "our DFT code", "run_in": "HSEsol", "by_quantity": ["birefringence: HSEsol, of the electrons alone, at long wavelengths; in size", "refractive index: HSEsol, of the electrons alone, at long wavelengths"], "in_general": "Perturbation theory gives the electronic permittivity and, except in most magnets, the Born charges. Where it can't take the ground state's functional, another stands in. Harmonic vibrations give the ions' part. Against measurements, r²SCAN's electronic permittivity was typically 5% off (HSE06's 2%), at worst 31% high or 66% low, and the top frequency 3%. Across 120 crystals, r²SCAN's static permittivity was typically 4% off below 20, and 21% above. Our DFT code gives the electrons' response and force constants. A repeat uses VASP. Our own scripts take slopes where runs give only forces or Berry phases, impose symmetry and sum rules, find the modes, and apply Gonze and Lee's formulas.", "caveats": ["Our DFT code calculated the response to a field and the vibrations at Γ by perturbation theory in HSEsol, for the relaxed crystal. The force constants come from a coarser k-mesh than usual, and are corrected by the change that r²SCAN shows between the two. The field's k-mesh was a little too coarse. So the response is corrected by two thirds of the change that r²SCAN shows from that mesh to a converged one, since HSE06's electronic permittivity changed by about that share in our tests."]}, "values": {"electronic_permittivity": 5.26, "static_permittivity": 87.6, "refractive_index": 2.293, "birefringence": 0.036, "lowest_optical_vibration_at_Γ_in_cm⁻¹": 29, "highest_vibration_at_Γ_without_the_longitudinal_shift_in_cm⁻¹": 820, "highest_vibration_at_Γ_with_the_longitudinal_shift_in_cm⁻¹": 820}, "structure": {"cell": {"a": 5.822, "b": 11.653, "c": 8.12}, "sites": [["Pb", "4g", 0.2062, 0.1297, 0], ["Pb", "4h", 0.1983, 0.1245, 0.5], ["Hf", "8i", 0.2418, 0.3761, 0.2503], ["O", "4e", 0, 0, 0.2943], ["O", "4f", 0, 0.5, 0.2682], ["O", "4g", 0.2007, 0.9024, 0], ["O", "4h", 0.2249, 0.8457, 0.5], ["O", "8i", 0.031, 0.2382, 0.2216]], "relaxed_in": "HSEsol", "starting_structure": "a measured one from the Crystallography Open Database"}, "notes_on_the_results": {"notes": ["Our DFT code calculated the response to a field and the vibrations at Γ by perturbation theory in HSEsol, for the relaxed crystal. The force constants come from a coarser k-mesh than usual, and are corrected by the change that r²SCAN shows between the two. The field's k-mesh was a little too coarse. So the response is corrected by two thirds of the change that r²SCAN shows from that mesh to a converged one, since HSE06's electronic permittivity changed by about that share in our tests. Uncorrected, its mean is 5.10.", "Electronic permittivity ε∞, with the ions held: 5.17 along a, 5.34 along b and 5.27 along c, with a mean of 5.26. Well below the gap and above the vibrations, the mean gives a refractive index of 2.293, and the birefringence is 0.036.", "Born charges in e, as means over directions, with their range over an element's sites: Pb +3.44 to +3.53, Hf +5.55, O −3.06 to −3.00.", "Static permittivity, with the ions free and the cell held: 43.3 along a, 124 along b and 95.6 along c, with a mean of 87.6. Of the 82.3 that the ions add to the mean, 22.9 comes from the vibration at 60 cm⁻¹ (kinetic energy 46% Pb, 31% O and 22% Hf), 17.5 from that at 44 cm⁻¹ (80% Pb and 13% O) and 8.11 from that at 55 cm⁻¹ (73% Pb, 16% Hf and 11% O). The lowest vibration that adds 0.1 or more is at 33 cm⁻¹ (68% Pb and 30% O), and adds 0.51. The polar vibrations' mean frequency, weighted by what each adds and taken over inverse squares, is 62 cm⁻¹.", "Optical vibrations at Γ, without the longitudinal shift, run from 29 to 820 cm⁻¹, and number 117. The lowest one's kinetic energy is 84% Pb and 11% O, and the highest one's 100% O. With the field that a long polar wave brings, the polar vibrations reach 796 cm⁻¹ at most, so the highest frequency is still the 820 of one that isn't polar."]}, "run_times": {"this_calculation": ["Our DFT code, HSEsol DFPT Γ-point phonons with their ground state (40 atoms, 8 k-points): 74 min on 32 vCPUs (AMD EPYC).", "Our DFT code, r²SCAN DFPT Γ-point phonons with their ground state, 2 runs (40 atoms): 9.3 min (8 k-points) and 37 min (16 k-points) on 16 vCPUs.", "Our DFT code, HSEsol single point (40 atoms, 4 k-points): 67 s on 16 vCPUs (AMD EPYC).", "Our DFT code, HSEsol DFPT permittivity and Born charges with their ground state (40 atoms, 4 k-points): 13 min on 16 vCPUs (AMD EPYC).", "Our DFT code, r²SCAN DFPT permittivity and Born charges with their ground state, 2 runs (40 atoms): 3.7 min (4 k-points) and 12 min (16 k-points, 256-point k-mesh for the field's response in a reduced basis) on 16 vCPUs.", "Together these used 60 vCPU-hours."]}}